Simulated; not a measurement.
{"formula": "Au6Ga2Al", "space_group": "P-62m", "property": "optical response and colour of a metal", "method": {"name": "r²SCAN", "program": "dft", "known_error": "In our tests on 21 metals, its reflectance near 633 nm missed the measured one by 4 percentage points in the median, but by 19 to 28 in copper, TiN and AuAl₂, and in an earlier test by 38 in VN."}, "notes": ["The spectrum is that of independent particles, without local fields or spin–orbit coupling. The free electrons' damping isn't calculated, but taken as 0.1 eV. The transitions between bands are smeared by 0.1 eV, and their lifetimes, which would smooth peaks and dips, are left out.", "A reflectance is a flat surface's at normal incidence, and the colour is that of its mirror reflection in daylight. They and ε are means over polarisations. The film is free-standing and has that mean ε, and the sunlight is AM1.5G. The sphere is far smaller than the wavelength, and a value for a range is a mean over photon energy.", "r²SCAN puts the filled d bands of Au too high, so any transitions from them begin too low, in a true metal by some tenths of an eV.", "The lowest plasmon is taken as the first energy at which ε₁ rises through zero with an ε₂ under 2, or under 5 if that zero is sharp."], "caution": "The crystal's structure or ground state is in some doubt; see the notes after the results.", "structure": {"cell": {"a": 6.759, "c": 3.977}, "sites": [["Au", "3f", 0.2576, 0, 0], ["Au", "3g", 0.6027, 0, 0.5], ["Ga", "2c", "1/3", "2/3", 0], ["Al", "1b", 0, 0, 0.5]], "relaxed_in": "r²SCAN", "starting_structure": "a calculated one from the Alexandria database"}, "values": {"unscreened_plasma_energy_of_free_electrons_eV": 6.87, "least_unscreened_plasma_energy_over_polarisations_eV": 6.61, "polarisation_of_plasmon_and_onset": "along c", "lowest_plasmon_eV": null, "interband_onset_eV": null, "reflectance_percent": {"450 nm": 78, "550 nm": 80, "633 nm": 79, "650 nm": 78}, "permittivity_at_633_nm": {"ε1": -22, "ε2": 22}, "interband_ε2": {"0.5 eV": 148, "0.75 eV": 71, "1 eV": 47, "1.25 eV": 29, "1.5 eV": 24, "2 eV": 20, "3 eV": 5.8, "5 eV": 4.2}, "plasmonic_quality_−ε1/ε2_at_633_nm": 1.0, "colour_CIELAB": {"L*": 92, "a*": -1, "b*": 1, "C*": 2}, "sunlight_absorbed_by_an_opaque_piece_percent": 19, "daylight_through_a_10_nm_film_percent": 20, "width_of_hyperbolic_range_eV": 0.0, "absorption_of_a_small_sphere_in_water_um2_per_um3": {"400 to 700 nm": 11, "700 to 1350 nm": 2.3}, "mean_interband_ε2_from_800_to_2500_nm": 54}, "ground_state": {"method": "r²SCAN", "program": "dft", "energy_above_hull_meV_per_atom": 95, "magnetic_order": "none"}, "notes_on_the_results": {"notes": ["The free electrons' plasma energy is 6.87 eV (6.6 across c and 7.3 along c). The plasmon is given for light polarised along c, where the crystal conducts best. That polarisation's ε₁ first rises through zero at 5.40 eV, but with an ε₂ of 4.0 that is too damped to count as a plasmon. With such a loss a zero counts only if its width is under a fifth of its energy, and this one's width is more than that energy. That polarisation has no plasmon up to 22 eV.", "Up to 8 eV, the mean ε₂ of the transitions between bands has a local peak of 4.9 at 5.9 eV. For light polarised along c, the ε₂ of the transitions between bands is already over 1 at 0.3 eV, the lowest energy that is looked at, so no onset is given.", "At 633 nm, by axis, ε is −20 + 28i across c and −26 + 8.8i along c. Depending on the polarisation, it reflects 74% across c and 89% along c, a contrast of 15 points.", "Between 0.5 and 5 eV, a small sphere of it in water absorbs with its most prominent peak at 3.87 eV, where its cross-section for each volume is 102 μm² per μm³ and ε is −3.0 + 3.4i for the polarisation that absorbs most. The sphere's plasmon needs ε₁ near −3.5 and a small ε₂.", "From 5.40 eV to 5.88 eV, ε₁ is negative for one polarisation and positive for another. But to count as hyperbolic it has to be larger in size than ε₂ in both, and no such range is 0.05 eV wide. Within that stretch it comes nearest at 5.60 eV, where ε is −0.34 + 5.0i across c and 0.15 + 4.3i along c.", "The remaining notes are on the crystal's structure and ground state.", "Started from a learned potential's guess instead, DFT relaxes the crystal into another form, with space group P-62m and 16.94 Å³ per atom, which is 19 meV per atom lower, and which the energy above the hull doesn't count."]}, "run_times": {"this_property": ["r²SCAN single point with independent-particle optics (9 atoms, 539 k-points, 121 bands, k·p interpolation between the k-points): 1.9 min on 4 vCPUs (Intel Xeon)."]}}